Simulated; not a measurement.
{"formula": "Rb5Nb2S4Cl9", "space_group": "Immm", "property": "refractive index and optical absorption", "method": {"name": "r²SCAN+rVV10 by independent particles, moved to HSE06's gap, without excitons, local fields, phonons or spin–orbit coupling", "program": "dft", "known_error": "In our tests on 54 crystals with direct gaps over 1.2 eV, it missed the refractive index measured below the gap by 3% on average, while Abbe numbers were about a quarter too high, and absorption near the edge was often only half the measured."}, "notes": ["The onsets share the error of HSE06's gap. We have no test on such crystals, and in our tests on other compounds of early transition metals HSE06 was usually wider than the measured gap, mostly an edge of absorption, by 0.4 to 1.0 eV.", "Coordinates of k are in the reciprocal axes of the conventional cell.", "The remaining notes are on the crystal's structure and ground state.", "The gap in r²SCAN+rVV10 is typically 20 to 30% too narrow, by our tests."], "structure": {"cell": {"a": 7.013, "b": 9.807, "c": 15.798}, "sites": [["Rb", "2a", 0, 0, 0], ["Rb", "8l", 0, 0.2798, 0.3359], ["Nb", "4j", 0.5, 0, 0.4083], ["S", "8n", 0.2528, 0.3976, 0], ["Cl", "2b", 0, 0.5, 0.5], ["Cl", "8l", 0, 0.2417, 0.1336], ["Cl", "8m", 0.2558, 0, 0.2905]], "relaxed_in": "r²SCAN+rVV10", "starting_structure": "a guess, made by putting other elements into another crystal's structure, and relaxing or resizing it with learned potentials"}, "values": {"refractive_index_at_long_wavelengths": 1.96, "electronic_permittivity": 3.82, "refractive_index_at_589_nm": 2.03, "refractive_index_at_589_nm_by_polarisation": {"along a": 2.0, "along b": 1.97, "along c": 2.13}, "birefringence_at_long_wavelengths": 0.107, "birefringence_at_589_nm": 0.166, "abbe_number": null, "onset_of_direct_absorption_at_1_per_μm_eV": 3.38, "onset_above_band_gap_eV": 0.76, "onset_of_direct_absorption_at_10_per_μm_eV": 3.45, "direct_absorption_at_589_nm_per_μm": 0, "efficiency_of_an_ideal_solar_cell_0.5_μm_thick_by_direct_absorption_percent": 2.1}, "ground_state": {"method": "r²SCAN+rVV10", "program": "dft", "energy_above_hull_meV_per_atom": 0, "magnetic_order": "none"}, "notes_on_the_results": {"notes": ["Every transition is moved up by 0.81 eV, which makes the least direct gap 2.62 eV, as in HSE06. That is also its band gap.", "The transition across r²SCAN+rVV10's least direct gap, at the zone-boundary point k = (0.5, 0.5, 0), is forbidden or nearly so: its Kane energy 2|p|²/m is under 0.01 eV. The first transition at that point whose mean Kane energy is 1 eV or more lies 1.98 eV higher.", "Direct absorption that is under 1 per μm, but can still matter in a thick piece, begins at the least direct gap of 2.62 eV.", "Some polarisation reaches 1 per μm at 3.27 eV, and each has done so by 3.96 eV. But they don't all reach it at once until 4.23 eV. By axis, it is first reached at 3.96 eV along a, 3.27 eV along b and 3.39 eV along c.", "Up to 10 eV, the mean ε₂, smoothed by 0.1 eV, has 7 peaks, of which the lowest in energy and the most prominent are 1.9 at 3.6 eV, 2.3 at 4.9 eV, 3.6 at 5.8 eV and 3.6 at 6.8 eV.", "The mean index rises by 0.0699 from 656 to 486 nm, for an Abbe number of 14.8, which doesn't count, since the crystal absorbs at or near those wavelengths.", "Sunlight (AM1.5G) offers 4.9 mA/cm² above the band gap of 2.62 eV, of which a film 500 nm thick on a mirror, with no reflection at its front, absorbs 1.0. With only the radiative loss of a perfect absorber with that gap, a film's efficiency would be 2.1%."]}, "run_times": {"this_property": ["HSE06 single point with band energies (20 atoms, 32 k-points, bands at 3 k-points): 33 s on 32 vCPUs (Intel Xeon).", "r²SCAN+rVV10 single point with independent-particle optics (20 atoms, 32 k-points, 186 bands, k·p interpolation between the k-points): 2.1 min on 4 vCPUs (Intel Xeon).", "r²SCAN+rVV10 single point with independent-particle optics (20 atoms, 32 k-points, 1 k-point for the optics, 46 empty bands): 83 s on 4 vCPUs (Intel Xeon).", "Together these used 32 vCPU-minutes."]}}